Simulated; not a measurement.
{"formula": "CdIn4As4S", "space_group": "R3m", "property": "Raman spectrum", "method": {"name": "harmonic modes at Γ, from force constants by displacements in r²SCAN+rVV10, and Born charges and Raman tensors by perturbation theory in r²SCAN, with Placzek's formula for a powder's areas at 532 nm and 300 K, off resonance", "program": "The DFT code, with our own scripts for the modes, their symmetries and their areas", "known_error": "In our tests on 40 insulators, half of 110 measured Raman lines were met within 1.4%, and nine in ten within 7%."}, "notes": ["Strongest means of largest area. Widths aren't calculated, and a narrow line may stand taller.", "Only a few kinds of bond are examined in naming a mode's motion, so it may also stretch others.", "Stability away from Γ wasn't calculated."], "caution": "Some of these results are doubtful; see the notes after them.", "structure": {"cell": {"a": 4.275, "c": 52.262}, "sites": [["Cd", "3a", 0, 0, 0], ["In", "3a", 0, 0, 0.1996], ["In", "3a", 0, 0, 0.3983], ["In", "3a", 0, 0, 0.6003], ["In", "3a", 0, 0, 0.7988], ["As", "3a", 0, 0, 0.1489], ["As", "3a", 0, 0, 0.5496], ["As", "3a", 0, 0, 0.7481], ["As", "3a", 0, 0, 0.9504], ["S", "3a", 0, 0, 0.3504]], "relaxed_in": "r²SCAN+rVV10", "starting_structure": "a calculated one from the Materials Project"}, "values": {"lines_allowed_by_symmetry": 18, "strongest_line_cm-1": null, "strongest_line_percent_of_area": null, "strongest_line_efficiency_1e-9_per_cm_per_sr": null, "total_efficiency_1e-9_per_cm_per_sr": null, "lines": [{"frequency_cm-1": 30, "symmetry": "E", "area_percent_of_strongest": null, "kinetic_energy_and_motion": "In 59%, As 35%"}, {"frequency_cm-1": 33, "symmetry": "E", "area_percent_of_strongest": null, "kinetic_energy_and_motion": "In 39%, Cd 30%, As 24%"}, {"frequency_cm-1": 40, "symmetry": "E", "area_percent_of_strongest": null, "kinetic_energy_and_motion": "In 41%, Cd 30%, As 24%"}, {"frequency_cm-1": 41, "symmetry": "E", "area_percent_of_strongest": null, "kinetic_energy_and_motion": "In 60%, As 34%"}, {"frequency_cm-1": 79, "symmetry": "A1", "area_percent_of_strongest": null, "kinetic_energy_and_motion": "In 51%, As 35%"}, {"frequency_cm-1": 84, "symmetry": "A1", "area_percent_of_strongest": null, "kinetic_energy_and_motion": "In 52%, As 23%, Cd 18%"}, {"frequency_cm-1": 136, "symmetry": "A1", "area_percent_of_strongest": null, "kinetic_energy_and_motion": "In 52%, Cd 30%, As 16%"}, {"frequency_cm-1": 143, "symmetry": "A1", "area_percent_of_strongest": null, "kinetic_energy_and_motion": "In 84%"}, {"frequency_cm-1": 200, "symmetry": "E", "area_percent_of_strongest": null, "kinetic_energy_and_motion": "S 79%, Cd 16%"}, {"frequency_cm-1": 209, "symmetry": "A1", "area_percent_of_strongest": null, "kinetic_energy_and_motion": "As 82%"}, {"frequency_cm-1": 210, "symmetry": "A1", "area_percent_of_strongest": null, "kinetic_energy_and_motion": "As 66%, In 30%"}, {"frequency_cm-1": 219, "symmetry": "E", "area_percent_of_strongest": null, "kinetic_energy_and_motion": "As 59%, In 36%"}, {"frequency_cm-1": 219, "symmetry": "E", "area_percent_of_strongest": null, "kinetic_energy_and_motion": "As 62%, In 38%"}, {"frequency_cm-1": 220, "symmetry": "E", "area_percent_of_strongest": null, "kinetic_energy_and_motion": "As 64%, In 36%"}, {"frequency_cm-1": 220, "symmetry": "A1", "area_percent_of_strongest": null, "kinetic_energy_and_motion": "As 68%, In 28%"}, {"frequency_cm-1": 222, "symmetry": "E", "area_percent_of_strongest": null, "kinetic_energy_and_motion": "As 63%, In 37%"}, {"frequency_cm-1": 228, "symmetry": "A1", "area_percent_of_strongest": null, "kinetic_energy_and_motion": "As 65%, In 28%"}, {"frequency_cm-1": 308, "symmetry": "A1", "area_percent_of_strongest": null, "kinetic_energy_and_motion": "S 83%, In 15%; stretches In–S"}], "optical_modes_by_where_symmetry_allows_them": {"Raman and infrared": "9A1 + 9E"}, "mean_electronic_permittivity": null}, "ground_state": {"method": "r²SCAN+rVV10", "program": "dft", "energy_above_hull_meV_per_atom": 13, "magnetic_order": "none"}, "notes_on_the_results": {"notes": ["In r²SCAN+rVV10 the crystal has almost no gap, so any laser would be in resonance.", "In r²SCAN+rVV10 the least direct gap is only 0.16 eV, under our limit of 0.3 eV, below which the response to a field may not be converged.", "In r²SCAN+rVV10 the least direct gap is only 0.16 eV, under our limit of 0.7 eV, below which a response of third order depends strongly on the gap, and may not be converged. So the lines' areas, the permittivity and any longitudinal frequency are unsettled, and nothing that rests on them counts as a value.", "Its lines under 50 cm⁻¹ aren't counted among the strongest, in the shares or in the efficiencies. They lie close to the laser's own line, and their areas go nearly as the inverse square of an unsure frequency. As calculated, and in percent of the strongest line above 50 cm⁻¹, those areas are 5 at 30, 8 at 33, 3 at 40 and under 1 at 41 cm⁻¹.", "By the unsettled areas, the line of largest area above 50 cm⁻¹, at 219 cm⁻¹ and of symmetry E, has an efficiency of 47717 × 10⁻⁹ per cm and steradian, and 20% of the area of all the transverse lines above 50 cm⁻¹. Together, they have 241347 × 10⁻⁹ per cm and steradian.", "The line at 220 cm⁻¹ is 77% as strong as the strongest, so the calculation's error could make them change places.", "A spectrum might not resolve the strongest and the lines at 219.2, 219.6 and 220.0 cm⁻¹. As one line, they would have an efficiency of 118791 × 10⁻⁹ per cm and steradian, but only vibrations that symmetry makes equal count as one line here.", "With a least direct gap of only 0.16 eV in r²SCAN+rVV10, the Raman strengths are rough, and in our test a gap of 1.2 eV gave ZnO the wrong strongest line. They grow fast as a gap narrows, so any error in the gap shows in them, and a laser of 2.33 eV that is near the real gap, or above it, gives other strengths, by resonance.", "Polar modes are given at their transverse frequencies, with only the Raman area that is scattered within about 15 cm⁻¹ of those. Their longitudinal and oblique waves scatter at other frequencies, up to 322 cm⁻¹, and are left out of the lines, the total and the shares.", "The remaining notes are on the crystal's structure and ground state.", "In r²SCAN+rVV10, a gap as narrow as this crystal's is often half the real one, or less."]}, "run_times": {"this_property": ["r²SCAN+rVV10 finite-difference Γ-point phonons with their ground state, 2 runs (10 atoms): 2.5 min (169 k-points) and 6.7 min (675 k-points) on 16 vCPUs (AMD EPYC).", "r²SCAN DFPT permittivity and Born charges with their ground state (10 atoms, 169 k-points, 1,352-point k-mesh for the density and further k-points of its own for the field's response): 3.3 min on 16 vCPUs (AMD EPYC).", "r²SCAN DFPT Raman tensors and χ⁽²⁾ with their ground state (10 atoms, 49 k-points, 1,323-point k-mesh for the density and further k-points of its own for the field's response): 31 min on 16 vCPUs (AMD EPYC).", "Together these used 12 vCPU-hours."]}}